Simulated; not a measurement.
{"formula": "Hg2ZnO3", "space_group": "Cmc2_1", "property": "surface energy and work function", "of": {"face": "(1 0 0)", "termination": "Hg, with O at 0.11 Å beneath it as cut"}, "method": {"name": "r²SCAN on a slab", "program": "dft", "known_error": "In our r²SCAN tests, work functions were 0.2 eV too low on average and up to 0.7 (37 faces of 16 crystals), and five elements' mean surface energies within 21% of measurement; compounds' are untested."}, "notes": ["The surface stress is rough: in our test on one face of a metal, it went from 0.8 to 1.9 N/m with the mesh and the thickness.", "The cut breaks 11.5 Hg–O (2.25 Å) bonds per nm², for the two new faces together.", "The slab is bare and stoichiometric. A learned potential (PET-OMat) chose its cut and starting positions, from which r²SCAN relaxed it. A reconstruction may have been missed, and no other thickness was tried.", "The values leave out spin–orbit coupling."], "caution": "Some of these results are doubtful; see the notes after them.", "structure": {"cell": {"a": 10.633, "b": 6.261, "c": 5.542}, "sites": [["Hg", "8b", 0.161, 0.1674, 0], ["Zn", "4a", 0, 0.3431, 0.484], ["O", "4a", 0, 0.3736, 0.1298], ["O", "8b", 0.1503, 0.1827, 0.5757]], "relaxed_in": "r²SCAN", "starting_structure": "a calculated one from the Alexandria database", "slab": {"atoms": 24, "thickness_A": 10.6, "surface_cell": {"a": 5.54, "b": 6.26, "gamma": 90.0}}}, "values": {"surface_energy_J_per_m2": 0.54, "work_function_eV": null, "tensile_surface_stress_averaged_over_directions_N_per_m": -1.2, "outer_atoms_move_out_from_slab_middle_A": {"Hg": -0.2}}, "ground_state": {"method": "r²SCAN", "program": "dft", "energy_above_hull_meV_per_atom": 115, "magnetic_order": "none"}, "notes_on_the_results": {"notes": ["The crystal has next to no gap, but the slab has one of 0.63 eV, and its Fermi level is taken at the middle of that. So its levels are unreliable, and aren't given as values.", "Relaxing moves Hg atoms by up to 1.1 Å, so the values are of a face that has rearranged, and may no longer end as it was cut.", "The remaining notes are on the crystal's structure and ground state.", "The ground state's bands, in r²SCAN, touch or overlap only slightly, and that functional can close a real gap."]}, "run_times": {"this_property": ["The learned potential PET-OMat, first guess at the structure, which DFT may not use (12 atoms): 15 s on 4 vCPUs (Intel Xeon).", "The learned potential PET-OMat, screening and relaxations of candidate slabs, 3 runs (at most 112 atoms): from 89 s (1 face) to 10 min (13 faces) on 16 vCPUs (AMD EPYC), summing to 13 min.", "r²SCAN relaxation in a fixed cell, 4 runs (cell with vacuum): from 35 s (24 atoms, 42 k-points, 7 steps) to 99 s (48 atoms, 24 k-points, 9 steps) on 16 vCPUs (AMD EPYC), summing to 4.7 min.", "r²SCAN single point, 4 runs: from 23 s (12 atoms, 1,170 k-points) to 2.1 min (48 atoms, 54 k-points, cell with vacuum) on 16 vCPUs, summing to 3.6 min.", "r²SCAN single point, 3 runs: from 5.3 min (12 atoms, 1,170 k-points) to 11 min (24 atoms, 648 k-points) on 4 vCPUs (Intel Xeon), summing to 23 min.", "r²SCAN single point with band energies, 3 runs (cell with vacuum): from 42 s (24 atoms, 90 k-points, bands at 22 k-points) to 2.7 min (48 atoms, 54 k-points, bands at 17 k-points) on 16 vCPUs (AMD EPYC), summing to 4.6 min.", "Together these used 8.6 vCPU-hours.", "These runs were for 4 cuts of its faces together."]}}